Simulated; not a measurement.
{"formula": "Mg3Si2O5(OH)4", "space_group": "P6_3cm", "property": "lattice thermal conductivity", "of": {"temperature_K": 600}, "method": {"name": "the phonons' Boltzmann equation with three-phonon, four-phonon and isotope scattering, and wave-like tunnelling between branches, on forces from r²SCAN+rVV10", "program": "The DFT code, phono3py 4.13 and FourPhonon 1.3, with our own scripts for the force constants", "known_error": "In our tests near 300 K, some in PBEsol, crystals that were too anharmonic for this method or had imaginary modes came out at 0.3 to 4 times the measured value."}, "notes": ["An element's sites are numbered in the order in which the structure lists them.", "Wavevectors q are in the reciprocal axes of the conventional cell.", "The remaining notes are on the crystal's structure and ground state.", "The gap in r²SCAN+rVV10 is typically 20 to 30% too narrow, by our tests."], "caution": "Some of these results are doubtful; see the notes after them.", "structure": {"cell": {"a": 5.302, "c": 14.436}, "sites": [["Mg", "6c", 0.3316, 0, 0], ["H", "2a", 0, 0, 0.1445], ["H", "6c", 0.3471, 0, 0.3665], ["Si", "4b", "1/3", "2/3", 0.1918], ["O", "2a", 0, 0, 0.0781], ["O", "4b", "1/3", "2/3", 0.0814], ["O", "6c", 0.3344, 0, 0.4329], ["O", "6c", 0.4889, 0, 0.2336]], "relaxed_in": "r²SCAN+rVV10", "starting_structure": "a measured one from the Crystallography Open Database"}, "values": {"conductivity_W_per_m_K": null}, "ground_state": {"method": "r²SCAN+rVV10", "program": "dft", "energy_above_hull_meV_per_atom": 0, "magnetic_order": "none"}, "notes_on_the_results": {"notes": ["The conductivity isn't settled, since the calculation gives its phonons a mean width of 24.3% of their frequencies, counting none as over 100%, which is too wide for the method, whose limit is 8%. That width may be the method's error, since the crystal has stiff bonds, with phonons up to 3850 cm⁻¹, and where such bonds swing, as in a molecular ion, this method can overstate four-phonon scattering. Without four-phonon scattering, whose calculated rates are unsure once they are so high, the mean width would be 1.9%. The fitted force constants give no imaginary phonon.", "The mesh of phonons is too coarse for it. Much of the heat would pass by tunnelling between modes, which this method overestimates in a crystal of weakly bound layers, chains or molecules. The solution itself came to 6.50 W/(m K), as a mean over directions. That and the figures below may be far off, and count as no values. In our tests, crystals that were too anharmonic mostly came out at 0.4 to 0.9 times their measured conductivities, but CuI at 4 times. The force constants were fitted to the forces in 40 randomly displaced supercells, with Born charges found by perturbation theory with r²SCAN.", "By direction, the solution came to 8.53 W/(m K) in the plane of a and b, and 2.46 along c. The lowest isn't settled, since much of it is tunnelling between modes, which this method overestimates across weakly bound layers or chains.", "The heat capacity is 3.44 MJ/(m³ K). In displacements as large as classical thermal motion's, the cubic forces are 23% of the harmonic ones. The strongest bonds set that figure, which says little of a loosely held atom. Over all the modes, most of which carry little heat, the phonons' widths are on average 24.3% of their frequencies, and would be 1.9% without four-phonon scattering. Four-phonon collisions make 31% of the scattering of those that carry the heat.", "Half of the heat is carried by phonons below 98 cm⁻¹, and nine tenths below 231, in a spectrum that reaches 3850 and whose widest gap runs from 1115 to 3794. Half is carried by free paths of over 17 nm, in modes that hold 0.82% of the heat capacity. Half is carried by phonons that are faster than 4.7 km/s, and half by those that live longer than 3.5 ps. These medians follow whichever modes still carry the heat, so more scattering can raise them.", "By frequency, in steps of 50 cm⁻¹ from zero, the shares of the heat are 8, 43, 22, 10, 8 and 5%, with 3% above 300. By branch, counted from the lowest at each wavevector, the first 6 carry 16, 9, 8, 5, 25 and 10%, and the other 102 together 27%.", "These are the 8 modes with the largest shares of the heat on this mesh of 147 wavevectors, each with its number of equivalent wavevectors, its frequency, speed and lifetime, and their joint share: branch 5 at q = (1/7, 0, 1/3), ×12, 98 cm⁻¹, 8.5 km/s, 5.2 ps, 11.3%; branch 5 at q = (1/7, 0, 0), ×6, 96 cm⁻¹, 8.7 km/s, 7.6 ps, 10.5%; branch 6 at q = (1/7, 0, 1/3), ×12, 100 cm⁻¹, 7.8 km/s, 4.3 ps, 5.5%; branch 1 at q = (1/7, 0, 0), ×6, 31 cm⁻¹, 4.1 km/s, 17 ps, 5.3%; branch 1 at q = (1/7, 0, 1/3), ×12, 52 cm⁻¹, 4.2 km/s, 7.3 ps, 3.8%; branch 2 at q = (1/7, 0, 1/3), ×12, 53 cm⁻¹, 4.1 km/s, 5.0 ps, 2.6%; branch 2 at q = (1/7, 0, 0), ×6, 51 cm⁻¹, 4.2 km/s, 7.1 ps, 2.4%; branch 6 at q = (1/7, 0, 0), ×6, 101 cm⁻¹, 7.7 km/s, 3.4 ps, 2.1%. The modes nearest Γ also stand for the longer waves that the mesh misses, so their shares, and those of the lowest frequencies, depend on the mesh. The four-phonon rates are sampled at random, so the lifetime and share of a mode that is scattered mostly that way can be far off.", "It would be 48% higher without four-phonon scattering, 1% higher with one isotope of each element, and 1% lower by relaxation times, which treat every collision as resisting the flow. Tunnelling between modes gives 21% of it, or 1.3 W/(m K), which is left out of the shares of the heat above. Our own correction for the longest sound waves, which phono3py's mesh samples poorly, gives 13% of the conductivity. In grains of 100 nm, whose walls scatter every phonon, it is 5.39 W/(m K), or 83% as much. That includes 1.3 W/(m K) of tunnelling, which was calculated again with the walls' scattering added to the modes' widths. Of the heat in those grains, tunnelling aside, half is carried below 101 cm⁻¹ and nine tenths below 261, and the lowest three branches carry 32%. Tunnelling isn't calculated again for the mean values without four-phonon scattering and with one isotope of each element, but is held at 1.3 W/(m K).", "By the fitted force constants, the lowest optical mode at Γ is 30 cm⁻¹, moving the atoms mostly perpendicular to c, with 52% of its kinetic energy on O (18% on O3 and 16% on O4), 27% on Mg and 19% on Si; and the lowest mode of the waves that double the cell, at A, is 21 cm⁻¹, moving the atoms mostly perpendicular to c, with 52% of its kinetic energy on O (18% on O3 and 17% on O4), 27% on Mg and 20% on Si. Under 40 cm⁻¹ the fit can be off by tens of cm⁻¹, and can hide a weak instability. A mode can be low because its atoms are heavy, so these shares needn't show which atom is held most loosely.", "At 600 K its phonons are strongly damped. Heat then also shifts their frequencies, which is left out, and can change the value by a third or more. The widths and the four-phonon share may be too high, and the conductivity too low, since the crystal has stiff bonds, with phonons up to 3850 cm⁻¹, and where such bonds swing, as in a molecular ion, this method can overstate four-phonon scattering. Hydrogen's zero-point motion is large, and its effect on the force constants is left out. In our test, r²SCAN gave LiH 1.5 times its measured conductivity, and NaH 3 times a pressed pellet's.", "A separate calculation of its harmonic spectrum, by frozen waves, found no imaginary mode at its own wavevectors."]}, "run_times": {"this_property": ["Drawing of randomly displaced supercells: 3 s on 4 vCPUs (Intel Xeon).", "r²SCAN+rVV10 single point, 44 runs: from 6 s (108 atoms, 4 k-points) to 34 s (180 atoms, 3 k-points) on 16 vCPUs, summing to 9.7 min.", "r²SCAN DFPT permittivity and Born charges with their ground state (36 atoms, 50 k-points, further k-points of its own for the field's response): 15 s on 16 vCPUs (AMD EPYC).", "phono3py and FourPhonon, phonon Boltzmann transport with three-phonon scattering and randomly sampled four-phonon processes, after a fit of force constants to given forces (36 atoms, 147 three-phonon q-points): 5.2 min on 16 vCPUs (AMD EPYC).", "Together these used 4.0 vCPU-hours."]}}